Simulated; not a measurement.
{"formula": "CdSe", "space_group": "P6_3mc", "property": "band gap", "method": {"name": "HSE06, without phonons or spin–orbit coupling, but for the values that name the coupling", "program": "dft", "known_error": "In our tests on 150 semiconductors to which it gave 1 to 4 eV, HSE06 missed the measured gap by 0.3 eV on average, and was up to about 1 eV too narrow in ionic ones."}, "notes": ["The change that spin–orbit coupling makes to the gap is from HSE06 made self-consistent with it.", "In our tests on 16 gaps under 4 eV, HSE06 with the coupling was 0.2 eV narrower than measured on average, and it can be 1 eV narrower in an ionic crystal."], "values": {"band_gap_eV": 1.58, "gap_type": "direct", "valence_top_at": "Γ", "conduction_bottom_at": "Γ", "least_direct_gap_eV": 1.58, "band_gap_with_spin_orbit_eV": 1.45, "least_direct_gap_with_spin_orbit_eV": 1.45}, "measured": ["The measured band gap is 1.74 eV, at room temperature, by excitonic photoluminescence, on a crystal grown by the Bridgman method, taken here to be of the form with space group P6_3mc (Strzałkowski et al., Materials, 2023).", "A measured gap includes the effects of vibrations and of spin–orbit coupling, which usually narrow it, and an optical one is lower again by the exciton's binding. Where the gap is indirect, a value that isn't said to be direct or indirect may be the lowest direct gap.", "Measured: band gap 1.74 eV (300 K).", "Measured: band gap 1.74 eV (α, 298 K).", "Measured: band gap 1.74 eV (hexagonal).", "Measured: band gap 1.8 eV (hexagonal).", "Measured: band gap 1.7 eV (hexagonal).", "Measured: band gap 1.75 eV (hexagonal)."], "structure": {"cell": {"a": 4.317, "c": 7.041}, "sites": [["Cd", "2b", "1/3", "2/3", 0], ["Se", "2b", "1/3", "2/3", 0.3759]], "relaxed_in": "r²SCAN+rVV10", "starting_structure": "a measured one from the Crystallography Open Database"}, "ground_state": {"method": "r²SCAN+rVV10", "program": "dft", "energy_above_hull_meV_per_atom": 0, "band_gap_eV": 1.09, "magnetic_order": "none"}, "run_times": {"this_property": ["HSE06 single point (4 atoms, 196 k-points): 15 s on 16 vCPUs (Intel Xeon).", "r²SCAN+SOC single point with band energies (4 atoms, 75 k-points, with a search for the band edges): 40 s on 16 vCPUs (Intel Xeon).", "HSE06+SOC single point (4 atoms, 196 k-points): 82 s on 16 vCPUs (Intel Xeon).", "r²SCAN single point, 2 runs (4 atoms): 3 s (108 k-points) and 7 s (486 k-points) on 4 vCPUs (Intel Xeon).", "r²SCAN single point with band energies, 2 runs (4 atoms, 108 k-points): 3 s (bands at 3 k-points) and 8 s (bands at 64 k-points) on 4 vCPUs (Intel Xeon).", "Together these used 38 vCPU-minutes."]}}